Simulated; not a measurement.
{"series": "on several surfaces: BCl₃ dissociates at its bond to Cl", "what_changes": "the surface", "about": "These values are gathered from the members' own records, and the series may have further members that aren't given here. A pair of members is compared in the methods that have both. The methods disagree on it if two put it in opposite orders, each by more than any stated margin, and it's otherwise too close to tell if one is within that margin. Signs are counted likewise. A percentage is null where the mean size is within the margin. Agreement between methods doesn't show that they're right.", "quantities": [{"quantity": "the barrier from the lowest earlier minimum on the surface to the saddle, in eV", "methods_and_checks": [{"for": ["bare Al(111)", "bare Cu(111)", "bare Ir(111)", "bare Mo(110)", "bare Pt(111)", "bare Rh(111)", "bare Ru(0001)", "bare Ta(110)", "bare TiN(100)", "bare W(110)", "bare cubic TaN(100), distorted"], "about": "Plane-wave PAW DFT on slabs in the DFT code, with no zero-point terms. A learned potential proposed the structures, r²SCAN+rVV10 converged them, and any other method is a single point on those. This sort of step missed our check against measurements. Against 10 barriers from the gas to the dissociation of H₂, CH₄ and NH₃ on elemental metals, derived from experiments, r²SCAN+rVV10 was off by 0.34 eV on average (55% of their mean size), and too low in 9. Of 24 differences over 0.3 eV between those cases, r²SCAN+rVV10 had the right sign in 24, and was off by 0.26 eV (35%) on average. Most of the references are for a rigid face, where ours relaxes. That of H₂ on Ru is on the way in from the gas, where ours is a later saddle. No precursor was checked. RPBE has no dispersion term, so can put a state that dispersion binds, as it does a large adsorbed molecule, far too high. The methods' agreement is therefore also counted without it."}, {"for": ["bare Co(0001)"], "about": "Plane-wave PAW DFT on slabs in the DFT code, with no zero-point terms. A learned potential proposed the structures, r²SCAN+rVV10 converged them, and any other method is a single point on those. This sort of step missed our check against measurements. Against 10 barriers from the gas to the dissociation of H₂, CH₄ and NH₃ on elemental metals, derived from experiments, r²SCAN+rVV10 was off by 0.34 eV on average (55% of their mean size), and too low in 9. Of 24 differences over 0.3 eV between those cases, r²SCAN+rVV10 had the right sign in 24, and was off by 0.26 eV (35%) on average. Most of the references are for a rigid face, where ours relaxes. That of H₂ on Ru is on the way in from the gas, where ours is a later saddle. No precursor was checked. The methods' agreement is therefore also counted without them."}, {"for": ["bare Ge(100), with buckled dimers (p(2×2))", "bare α-Al₂O₃(0001)"], "about": "Plane-wave PAW DFT on slabs in the DFT code, with no zero-point terms. A learned potential proposed the structures, r²SCAN+rVV10 converged them, and any other method is a single point on those. This sort of step missed our check against measurements. Against 2 measured activation energies of water's and methanol's sticking on Si(001), with zero-point terms added, r²SCAN+rVV10 was off by 0.45 eV on average (123% of their mean size), and too low in each. On the same structures the error was 0.27 eV (74%) in HSE06-D3(BJ), 0.33 eV (92%) in rev-vdW-DF2, 0.15 eV (40%) in RPBE. An apparent activation energy of sticking is only a rough measure of the saddle's energy from the gas. No precursor was checked. RPBE has no dispersion term, so can put a state that dispersion binds, as it does a large adsorbed molecule, far too high. The methods' agreement is therefore also counted without it."}], "members": [{"member": "bare Al(111)", "r²SCAN+rVV10": 0.06, "rev-vdW-DF2": 0.06, "RPBE": 0.04}, {"member": "bare Co(0001)", "r²SCAN+rVV10": 0.03, "rev-vdW-DF2": 0.05, "RPBE": 0.07}, {"member": "bare Cu(111)", "r²SCAN+rVV10": 0.16, "rev-vdW-DF2": 0.17, "RPBE": 0.2}, {"member": "bare Ge(100), with buckled dimers (p(2×2))", "note": "Its own record lists a doubt. In its adsorbed state a bond of the gas is already over 20% longer.", "r²SCAN+rVV10": 0.0, "HSE06-D3(BJ)": 0.01, "rev-vdW-DF2": 0.0, "RPBE": -0.02}, {"member": "bare Ir(111)", "r²SCAN+rVV10": 0.08, "rev-vdW-DF2": 0.09, "RPBE": 0.09}, {"member": "bare Mo(110)", "r²SCAN+rVV10": 0.07, "rev-vdW-DF2": 0.08, "RPBE": 0.11}, {"member": "bare Pt(111)", "note": "Its own record lists a doubt.", "r²SCAN+rVV10": 0.1, "rev-vdW-DF2": 0.11, "RPBE": 0.0}, {"member": "bare Rh(111)", "note": "Its own record lists a doubt.", "r²SCAN+rVV10": 0.09, "rev-vdW-DF2": 0.07, "RPBE": 0.03}, {"member": "bare Ru(0001)", "r²SCAN+rVV10": 0.02, "rev-vdW-DF2": 0.03, "RPBE": 0.04}, {"member": "bare Ta(110)", "r²SCAN+rVV10": 0.05, "rev-vdW-DF2": 0.08, "RPBE": 0.12}, {"member": "bare TiN(100)", "note": "The program warned of one of its states in RPBE.", "r²SCAN+rVV10": 0.12, "rev-vdW-DF2": 0.13, "RPBE": 0.15}, {"member": "bare W(110)", "r²SCAN+rVV10": 0.12, "rev-vdW-DF2": 0.12, "RPBE": 0.14}, {"member": "bare cubic TaN(100), distorted", "note": "Its own record lists a doubt.", "r²SCAN+rVV10": 0.15, "rev-vdW-DF2": 0.15, "RPBE": 0.13}, {"member": "bare α-Al₂O₃(0001)", "note": "Its own record lists a doubt.", "r²SCAN+rVV10": 0.07, "HSE06-D3(BJ)": 0.1, "rev-vdW-DF2": 0.08, "RPBE": 0.02, "ωB97M-V": 0.07}], "agreement": {"margin": 0.03, "rev-vdW-DF2 against r²SCAN+rVV10": {"on_each_member's_sign": {"agree": 11, "disagree": 0, "too_close_to_tell": 3}, "on_each_pair's_order": {"agree": 52, "disagree": 0, "too_close_to_tell": 39}, "mean_difference": 0.00714, "mean_absolute_difference_as_percent_of_the_mean_size": 12.5, "mean_absolute_difference_in_changes_between_members_as_percent_of_their_mean_size": 21.3}, "HSE06-D3(BJ) against r²SCAN+rVV10": {"on_each_member's_sign": {"agree": 1, "disagree": 0, "too_close_to_tell": 1}, "on_each_pair's_order": {"agree": 1, "disagree": 0}, "mean_difference": 0.02, "mean_absolute_difference_as_percent_of_the_mean_size": 57.1, "mean_absolute_difference_in_changes_between_members_as_percent_of_their_mean_size": 28.6}, "RPBE against r²SCAN+rVV10": {"on_each_member's_sign": {"agree": 8, "disagree": 0, "too_close_to_tell": 6}, "on_each_pair's_order": {"agree": 42, "disagree": 7, "too_close_to_tell": 42}, "mean_difference": 0.0, "mean_absolute_difference_as_percent_of_the_mean_size": 48.2, "mean_absolute_difference_in_changes_between_members_as_percent_of_their_mean_size": 96.9}}}, {"quantity": "the largest rise on the whole way from the reactants to the products, any desorption included, in eV", "methods_and_checks": [{"for": ["bare Al(111)", "bare Cu(111)", "bare Ir(111)", "bare Mo(110)", "bare Pt(111)", "bare Rh(111)", "bare Ru(0001)", "bare Ta(110)", "bare TiN(100)", "bare W(110)", "bare cubic TaN(100), distorted"], "about": "Plane-wave PAW DFT on slabs in the DFT code, with no zero-point terms. A learned potential proposed the structures, r²SCAN+rVV10 converged them, and any other method is a single point on those. This sort of step missed our check against measurements. Against 10 barriers from the gas to the dissociation of H₂, CH₄ and NH₃ on elemental metals, derived from experiments, r²SCAN+rVV10 was off by 0.34 eV on average (55% of their mean size), and too low in 9. Of 24 differences over 0.3 eV between those cases, r²SCAN+rVV10 had the right sign in 24, and was off by 0.26 eV (35%) on average. Most of the references are for a rigid face, where ours relaxes. That of H₂ on Ru is on the way in from the gas, where ours is a later saddle. No precursor was checked. RPBE has no dispersion term, so can put a state that dispersion binds, as it does a large adsorbed molecule, far too high. The methods' agreement is therefore also counted without it."}, {"for": ["bare Co(0001)"], "about": "Plane-wave PAW DFT on slabs in the DFT code, with no zero-point terms. A learned potential proposed the structures, r²SCAN+rVV10 converged them, and any other method is a single point on those. This sort of step missed our check against measurements. Against 10 barriers from the gas to the dissociation of H₂, CH₄ and NH₃ on elemental metals, derived from experiments, r²SCAN+rVV10 was off by 0.34 eV on average (55% of their mean size), and too low in 9. Of 24 differences over 0.3 eV between those cases, r²SCAN+rVV10 had the right sign in 24, and was off by 0.26 eV (35%) on average. Most of the references are for a rigid face, where ours relaxes. That of H₂ on Ru is on the way in from the gas, where ours is a later saddle. No precursor was checked. The methods' agreement is therefore also counted without them."}, {"for": ["bare Ge(100), with buckled dimers (p(2×2))", "bare α-Al₂O₃(0001)"], "about": "Plane-wave PAW DFT on slabs in the DFT code, with no zero-point terms. A learned potential proposed the structures, r²SCAN+rVV10 converged them, and any other method is a single point on those. This sort of step missed our check against measurements. Against 2 measured activation energies of water's and methanol's sticking on Si(001), with zero-point terms added, r²SCAN+rVV10 was off by 0.45 eV on average (123% of their mean size), and too low in each. On the same structures the error was 0.27 eV (74%) in HSE06-D3(BJ), 0.33 eV (92%) in rev-vdW-DF2, 0.15 eV (40%) in RPBE. An apparent activation energy of sticking is only a rough measure of the saddle's energy from the gas. No precursor was checked. RPBE has no dispersion term, so can put a state that dispersion binds, as it does a large adsorbed molecule, far too high. The methods' agreement is therefore also counted without it."}], "members": [{"member": "bare Al(111)", "r²SCAN+rVV10": 0.06, "rev-vdW-DF2": 0.06, "RPBE": 0.33}, {"member": "bare Co(0001)", "r²SCAN+rVV10": 0.03, "rev-vdW-DF2": 0.05, "RPBE": 0.14}, {"member": "bare Cu(111)", "r²SCAN+rVV10": 0.16, "rev-vdW-DF2": 0.17, "RPBE": 1.03}, {"member": "bare Ge(100), with buckled dimers (p(2×2))", "note": "Its own record lists a doubt. In its adsorbed state a bond of the gas is already over 20% longer.", "r²SCAN+rVV10": 0.0, "HSE06-D3(BJ)": 0.01, "rev-vdW-DF2": 0.0, "RPBE": -0.02}, {"member": "bare Ir(111)", "r²SCAN+rVV10": 0.08, "rev-vdW-DF2": 0.09, "RPBE": 0.3}, {"member": "bare Mo(110)", "r²SCAN+rVV10": 0.07, "rev-vdW-DF2": 0.08, "RPBE": 0.11}, {"member": "bare Pt(111)", "note": "Its own record lists a doubt.", "r²SCAN+rVV10": 0.1, "rev-vdW-DF2": 0.11, "RPBE": 0.38}, {"member": "bare Rh(111)", "note": "Its own record lists a doubt.", "r²SCAN+rVV10": 0.09, "rev-vdW-DF2": 0.07, "RPBE": 0.03}, {"member": "bare Ru(0001)", "r²SCAN+rVV10": 0.02, "rev-vdW-DF2": 0.03, "RPBE": 0.04}, {"member": "bare Ta(110)", "r²SCAN+rVV10": 0.05, "rev-vdW-DF2": 0.08, "RPBE": 0.12}, {"member": "bare TiN(100)", "note": "The program warned of one of its states in RPBE.", "r²SCAN+rVV10": 0.12, "rev-vdW-DF2": 0.14, "RPBE": 0.19}, {"member": "bare W(110)", "r²SCAN+rVV10": 0.12, "rev-vdW-DF2": 0.12, "RPBE": 0.14}, {"member": "bare cubic TaN(100), distorted", "note": "Its own record lists a doubt.", "r²SCAN+rVV10": 0.15, "rev-vdW-DF2": 0.15, "RPBE": 0.13}, {"member": "bare α-Al₂O₃(0001)", "note": "Its own record lists a doubt.", "r²SCAN+rVV10": 0.07, "HSE06-D3(BJ)": 0.1, "rev-vdW-DF2": 0.08, "RPBE": 0.02, "ωB97M-V": 0.07}], "agreement": {"margin": 0.03, "rev-vdW-DF2 against r²SCAN+rVV10": {"on_each_member's_sign": {"agree": 11, "disagree": 0, "too_close_to_tell": 3}, "on_each_pair's_order": {"agree": 51, "disagree": 0, "too_close_to_tell": 40}, "mean_difference": 0.00786, "mean_absolute_difference_as_percent_of_the_mean_size": 13.4, "mean_absolute_difference_in_changes_between_members_as_percent_of_their_mean_size": 23.0}, "HSE06-D3(BJ) against r²SCAN+rVV10": {"on_each_member's_sign": {"agree": 1, "disagree": 0, "too_close_to_tell": 1}, "on_each_pair's_order": {"agree": 1, "disagree": 0}, "mean_difference": 0.02, "mean_absolute_difference_as_percent_of_the_mean_size": 57.1, "mean_absolute_difference_in_changes_between_members_as_percent_of_their_mean_size": 28.6}, "RPBE against r²SCAN+rVV10": {"on_each_member's_sign": {"agree": 9, "disagree": 0, "too_close_to_tell": 5}, "on_each_pair's_order": {"agree": 40, "disagree": 10, "too_close_to_tell": 41}, "mean_difference": 0.13, "mean_absolute_difference_as_percent_of_the_mean_size": 189.3, "mean_absolute_difference_in_changes_between_members_as_percent_of_their_mean_size": 406.3}}}, {"quantity": "the saddle's energy from the gas, in eV", "methods_and_checks": [{"for": ["bare Al(111)", "bare Cu(111)", "bare Ir(111)", "bare Mo(110)", "bare Pt(111)", "bare Rh(111)", "bare Ru(0001)", "bare Ta(110)", "bare TiN(100)", "bare W(110)", "bare cubic TaN(100), distorted"], "about": "Plane-wave PAW DFT on slabs in the DFT code, with no zero-point terms. A learned potential proposed the structures, r²SCAN+rVV10 converged them, and any other method is a single point on those. This sort of step missed our check against measurements. Against 10 barriers from the gas to the dissociation of H₂, CH₄ and NH₃ on elemental metals, derived from experiments, r²SCAN+rVV10 was off by 0.34 eV on average (55% of their mean size), and too low in 9. Of 24 differences over 0.3 eV between those cases, r²SCAN+rVV10 had the right sign in 24, and was off by 0.26 eV (35%) on average. Most of the references are for a rigid face, where ours relaxes. That of H₂ on Ru is on the way in from the gas, where ours is a later saddle. No precursor was checked. RPBE has no dispersion term, so can put a state that dispersion binds, as it does a large adsorbed molecule, far too high. The methods' agreement is therefore also counted without it."}, {"for": ["bare Co(0001)"], "about": "Plane-wave PAW DFT on slabs in the DFT code, with no zero-point terms. A learned potential proposed the structures, r²SCAN+rVV10 converged them, and any other method is a single point on those. This sort of step missed our check against measurements. Against 10 barriers from the gas to the dissociation of H₂, CH₄ and NH₃ on elemental metals, derived from experiments, r²SCAN+rVV10 was off by 0.34 eV on average (55% of their mean size), and too low in 9. Of 24 differences over 0.3 eV between those cases, r²SCAN+rVV10 had the right sign in 24, and was off by 0.26 eV (35%) on average. Most of the references are for a rigid face, where ours relaxes. That of H₂ on Ru is on the way in from the gas, where ours is a later saddle. No precursor was checked. The methods' agreement is therefore also counted without them."}, {"for": ["bare Ge(100), with buckled dimers (p(2×2))", "bare α-Al₂O₃(0001)"], "about": "Plane-wave PAW DFT on slabs in the DFT code, with no zero-point terms. A learned potential proposed the structures, r²SCAN+rVV10 converged them, and any other method is a single point on those. This sort of step missed our check against measurements. Against 2 measured activation energies of water's and methanol's sticking on Si(001), with zero-point terms added, r²SCAN+rVV10 was off by 0.45 eV on average (123% of their mean size), and too low in each. On the same structures the error was 0.27 eV (74%) in HSE06-D3(BJ), 0.33 eV (92%) in rev-vdW-DF2, 0.15 eV (40%) in RPBE. An apparent activation energy of sticking is only a rough measure of the saddle's energy from the gas. No precursor was checked. RPBE has no dispersion term, so can put a state that dispersion binds, as it does a large adsorbed molecule, far too high. The methods' agreement is therefore also counted without it."}], "members": [{"member": "bare Al(111)", "r²SCAN+rVV10": -0.45, "rev-vdW-DF2": -0.55, "RPBE": 0.33}, {"member": "bare Co(0001)", "r²SCAN+rVV10": -1.42, "rev-vdW-DF2": -1.2, "RPBE": 0.14}, {"member": "bare Cu(111)", "r²SCAN+rVV10": -0.58, "rev-vdW-DF2": -0.16, "RPBE": 1.03}, {"member": "bare Ge(100), with buckled dimers (p(2×2))", "note": "Its own record lists a doubt. In its adsorbed state a bond of the gas is already over 20% longer.", "r²SCAN+rVV10": -0.99, "HSE06-D3(BJ)": -1.07, "rev-vdW-DF2": -0.8, "RPBE": -0.06}, {"member": "bare Ir(111)", "r²SCAN+rVV10": -1.29, "rev-vdW-DF2": -0.97, "RPBE": 0.3}, {"member": "bare Mo(110)", "r²SCAN+rVV10": -2.3, "rev-vdW-DF2": -2.07, "RPBE": -0.85}, {"member": "bare Pt(111)", "note": "Its own record lists a doubt.", "r²SCAN+rVV10": -1.1, "rev-vdW-DF2": -0.8, "RPBE": 0.37}, {"member": "bare Rh(111)", "note": "Its own record lists a doubt.", "r²SCAN+rVV10": -1.65, "rev-vdW-DF2": -1.32, "RPBE": 0.02}, {"member": "bare Ru(0001)", "r²SCAN+rVV10": -1.94, "rev-vdW-DF2": -1.56, "RPBE": -0.19}, {"member": "bare Ta(110)", "r²SCAN+rVV10": -2.51, "rev-vdW-DF2": -2.1, "RPBE": -1.04}, {"member": "bare TiN(100)", "note": "The program warned of one of its states in RPBE.", "r²SCAN+rVV10": -2.31, "rev-vdW-DF2": -2.0, "RPBE": -0.74}, {"member": "bare W(110)", "r²SCAN+rVV10": -2.23, "rev-vdW-DF2": -1.95, "RPBE": -0.71}, {"member": "bare cubic TaN(100), distorted", "note": "Its own record lists a doubt.", "r²SCAN+rVV10": -2.89, "rev-vdW-DF2": -2.53, "RPBE": -1.47}, {"member": "bare α-Al₂O₃(0001)", "note": "Its own record lists a doubt.", "r²SCAN+rVV10": -2.01, "HSE06-D3(BJ)": -2.03, "rev-vdW-DF2": -1.86, "RPBE": -0.95, "ωB97M-V": -2.02}], "agreement": {"margin": 0.03, "rev-vdW-DF2 against r²SCAN+rVV10": {"on_each_member's_sign": {"agree": 14, "disagree": 0}, "on_each_pair's_order": {"agree": 87, "disagree": 1, "too_close_to_tell": 3}, "mean_difference": 0.271, "mean_absolute_difference_as_percent_of_the_mean_size": 16.9, "mean_absolute_difference_in_changes_between_members_as_percent_of_their_mean_size": 16.2}, "HSE06-D3(BJ) against r²SCAN+rVV10": {"on_each_member's_sign": {"agree": 2, "disagree": 0}, "on_each_pair's_order": {"agree": 1, "disagree": 0}, "mean_difference": -0.05, "mean_absolute_difference_as_percent_of_the_mean_size": 3.3, "mean_absolute_difference_in_changes_between_members_as_percent_of_their_mean_size": 5.9}, "RPBE against r²SCAN+rVV10": {"on_each_member's_sign": {"agree": 8, "disagree": 5, "too_close_to_tell": 1}, "on_each_pair's_order": {"agree": 79, "disagree": 9, "too_close_to_tell": 3}, "mean_difference": 1.42, "mean_absolute_difference_as_percent_of_the_mean_size": 83.9, "mean_absolute_difference_in_changes_between_members_as_percent_of_their_mean_size": 34.8}}}, {"quantity": "the adsorption energy, in eV", "methods_and_checks": [{"for": ["bare Al(111)", "bare Cu(111)", "bare Ir(111)", "bare Mo(110)", "bare Pt(111)", "bare Rh(111)", "bare Ru(0001)", "bare Ta(110)", "bare TiN(100)", "bare W(110)", "bare cubic TaN(100), distorted"], "about": "Plane-wave PAW DFT on slabs in the DFT code, with no zero-point terms. A learned potential proposed the structures, r²SCAN+rVV10 converged them, and any other method is a single point on those. This sort of step missed our check against measurements. Against 10 barriers from the gas to the dissociation of H₂, CH₄ and NH₃ on elemental metals, derived from experiments, r²SCAN+rVV10 was off by 0.34 eV on average (55% of their mean size), and too low in 9. Of 24 differences over 0.3 eV between those cases, r²SCAN+rVV10 had the right sign in 24, and was off by 0.26 eV (35%) on average. Most of the references are for a rigid face, where ours relaxes. That of H₂ on Ru is on the way in from the gas, where ours is a later saddle. No precursor was checked. RPBE has no dispersion term, so can put a state that dispersion binds, as it does a large adsorbed molecule, far too high. The methods' agreement is therefore also counted without it."}, {"for": ["bare Co(0001)"], "about": "Plane-wave PAW DFT on slabs in the DFT code, with no zero-point terms. A learned potential proposed the structures, r²SCAN+rVV10 converged them, and any other method is a single point on those. This sort of step missed our check against measurements. Against 10 barriers from the gas to the dissociation of H₂, CH₄ and NH₃ on elemental metals, derived from experiments, r²SCAN+rVV10 was off by 0.34 eV on average (55% of their mean size), and too low in 9. Of 24 differences over 0.3 eV between those cases, r²SCAN+rVV10 had the right sign in 24, and was off by 0.26 eV (35%) on average. Most of the references are for a rigid face, where ours relaxes. That of H₂ on Ru is on the way in from the gas, where ours is a later saddle. No precursor was checked. The methods' agreement is therefore also counted without them."}, {"for": ["bare Ge(100), with buckled dimers (p(2×2))", "bare α-Al₂O₃(0001)"], "about": "Plane-wave PAW DFT on slabs in the DFT code, with no zero-point terms. A learned potential proposed the structures, r²SCAN+rVV10 converged them, and any other method is a single point on those. This sort of step missed our check against measurements. Against 2 measured activation energies of water's and methanol's sticking on Si(001), with zero-point terms added, r²SCAN+rVV10 was off by 0.45 eV on average (123% of their mean size), and too low in each. On the same structures the error was 0.27 eV (74%) in HSE06-D3(BJ), 0.33 eV (92%) in rev-vdW-DF2, 0.15 eV (40%) in RPBE. An apparent activation energy of sticking is only a rough measure of the saddle's energy from the gas. No precursor was checked. RPBE has no dispersion term, so can put a state that dispersion binds, as it does a large adsorbed molecule, far too high. The methods' agreement is therefore also counted without it."}], "members": [{"member": "bare Al(111)", "r²SCAN+rVV10": -0.51, "rev-vdW-DF2": -0.61, "RPBE": 0.3}, {"member": "bare Co(0001)", "r²SCAN+rVV10": -1.45, "rev-vdW-DF2": -1.25, "RPBE": 0.06}, {"member": "bare Cu(111)", "r²SCAN+rVV10": -0.73, "rev-vdW-DF2": -0.34, "RPBE": 0.83}, {"member": "bare Ge(100), with buckled dimers (p(2×2))", "note": "Its own record lists a doubt. In its adsorbed state a bond of the gas is already over 20% longer.", "r²SCAN+rVV10": -0.99, "HSE06-D3(BJ)": -1.08, "rev-vdW-DF2": -0.8, "RPBE": -0.03}, {"member": "bare Ir(111)", "r²SCAN+rVV10": -1.37, "rev-vdW-DF2": -1.07, "RPBE": 0.21}, {"member": "bare Mo(110)", "r²SCAN+rVV10": -2.37, "rev-vdW-DF2": -2.15, "RPBE": -0.95}, {"member": "bare Pt(111)", "note": "Its own record lists a doubt.", "r²SCAN+rVV10": -1.21, "rev-vdW-DF2": -0.91, "RPBE": 0.38}, {"member": "bare Rh(111)", "note": "Its own record lists a doubt.", "r²SCAN+rVV10": -1.74, "rev-vdW-DF2": -1.4, "RPBE": -0.01}, {"member": "bare Ru(0001)", "r²SCAN+rVV10": -1.97, "rev-vdW-DF2": -1.59, "RPBE": -0.23}, {"member": "bare Ta(110)", "r²SCAN+rVV10": -2.56, "rev-vdW-DF2": -2.18, "RPBE": -1.15}, {"member": "bare TiN(100)", "note": "The program warned of one of its states in RPBE.", "r²SCAN+rVV10": -2.43, "rev-vdW-DF2": -2.14, "RPBE": -0.89}, {"member": "bare W(110)", "r²SCAN+rVV10": -2.35, "rev-vdW-DF2": -2.06, "RPBE": -0.85}, {"member": "bare cubic TaN(100), distorted", "note": "Its own record lists a doubt.", "r²SCAN+rVV10": -3.04, "rev-vdW-DF2": -2.68, "RPBE": -1.6}, {"member": "bare α-Al₂O₃(0001)", "note": "Its own record lists a doubt. In its adsorbed state a bond of the surface's own has already changed.", "r²SCAN+rVV10": -2.08, "HSE06-D3(BJ)": -2.13, "rev-vdW-DF2": -1.94, "RPBE": -0.97, "ωB97M-V": -2.09}], "agreement": {"margin": 0.03, "rev-vdW-DF2 against r²SCAN+rVV10": {"on_each_member's_sign": {"agree": 14, "disagree": 0}, "on_each_pair's_order": {"agree": 87, "disagree": 1, "too_close_to_tell": 3}, "mean_difference": 0.263, "mean_absolute_difference_as_percent_of_the_mean_size": 15.6, "mean_absolute_difference_in_changes_between_members_as_percent_of_their_mean_size": 15.4}, "HSE06-D3(BJ) against r²SCAN+rVV10": {"on_each_member's_sign": {"agree": 2, "disagree": 0}, "on_each_pair's_order": {"agree": 1, "disagree": 0}, "mean_difference": -0.07, "mean_absolute_difference_as_percent_of_the_mean_size": 4.6, "mean_absolute_difference_in_changes_between_members_as_percent_of_their_mean_size": 3.7}, "RPBE against r²SCAN+rVV10": {"on_each_member's_sign": {"agree": 7, "disagree": 5, "too_close_to_tell": 2}, "on_each_pair's_order": {"agree": 80, "disagree": 8, "too_close_to_tell": 3}, "mean_difference": 1.42, "mean_absolute_difference_as_percent_of_the_mean_size": 80.2, "mean_absolute_difference_in_changes_between_members_as_percent_of_their_mean_size": 33.4}}}, {"quantity": "the reaction energy, in eV", "methods_and_checks": [{"for": ["bare Al(111)", "bare Cu(111)", "bare Ir(111)", "bare Mo(110)", "bare Pt(111)", "bare Rh(111)", "bare Ru(0001)", "bare Ta(110)", "bare TiN(100)", "bare W(110)", "bare cubic TaN(100), distorted"], "about": "Plane-wave PAW DFT on slabs in the DFT code, with no zero-point terms. A learned potential proposed the structures, r²SCAN+rVV10 converged them, and any other method is a single point on those. This sort of step missed our check against measurements. Against 10 barriers from the gas to the dissociation of H₂, CH₄ and NH₃ on elemental metals, derived from experiments, r²SCAN+rVV10 was off by 0.34 eV on average (55% of their mean size), and too low in 9. Of 24 differences over 0.3 eV between those cases, r²SCAN+rVV10 had the right sign in 24, and was off by 0.26 eV (35%) on average. Most of the references are for a rigid face, where ours relaxes. That of H₂ on Ru is on the way in from the gas, where ours is a later saddle. No precursor was checked. RPBE has no dispersion term, so can put a state that dispersion binds, as it does a large adsorbed molecule, far too high. The methods' agreement is therefore also counted without it."}, {"for": ["bare Co(0001)"], "about": "Plane-wave PAW DFT on slabs in the DFT code, with no zero-point terms. A learned potential proposed the structures, r²SCAN+rVV10 converged them, and any other method is a single point on those. This sort of step missed our check against measurements. Against 10 barriers from the gas to the dissociation of H₂, CH₄ and NH₃ on elemental metals, derived from experiments, r²SCAN+rVV10 was off by 0.34 eV on average (55% of their mean size), and too low in 9. Of 24 differences over 0.3 eV between those cases, r²SCAN+rVV10 had the right sign in 24, and was off by 0.26 eV (35%) on average. Most of the references are for a rigid face, where ours relaxes. That of H₂ on Ru is on the way in from the gas, where ours is a later saddle. No precursor was checked. The methods' agreement is therefore also counted without them."}, {"for": ["bare Ge(100), with buckled dimers (p(2×2))", "bare α-Al₂O₃(0001)"], "about": "Plane-wave PAW DFT on slabs in the DFT code, with no zero-point terms. A learned potential proposed the structures, r²SCAN+rVV10 converged them, and any other method is a single point on those. This sort of step missed our check against measurements. Against 2 measured activation energies of water's and methanol's sticking on Si(001), with zero-point terms added, r²SCAN+rVV10 was off by 0.45 eV on average (123% of their mean size), and too low in each. On the same structures the error was 0.27 eV (74%) in HSE06-D3(BJ), 0.33 eV (92%) in rev-vdW-DF2, 0.15 eV (40%) in RPBE. An apparent activation energy of sticking is only a rough measure of the saddle's energy from the gas. No precursor was checked. RPBE has no dispersion term, so can put a state that dispersion binds, as it does a large adsorbed molecule, far too high. The methods' agreement is therefore also counted without it."}], "members": [{"member": "bare Al(111)", "r²SCAN+rVV10": -0.8, "rev-vdW-DF2": -0.89, "RPBE": 0.01}, {"member": "bare Co(0001)", "r²SCAN+rVV10": -2.07, "rev-vdW-DF2": -1.75, "RPBE": -0.4}, {"member": "bare Cu(111)", "r²SCAN+rVV10": -1.12, "rev-vdW-DF2": -0.62, "RPBE": 0.57}, {"member": "bare Ge(100), with buckled dimers (p(2×2))", "note": "Its own record lists a doubt. In its adsorbed state a bond of the gas is already over 20% longer.", "r²SCAN+rVV10": -1.49, "HSE06-D3(BJ)": -1.57, "rev-vdW-DF2": -1.16, "RPBE": -0.6}, {"member": "bare Ir(111)", "r²SCAN+rVV10": -1.92, "rev-vdW-DF2": -1.51, "RPBE": -0.13}, {"member": "bare Mo(110)", "r²SCAN+rVV10": -3.53, "rev-vdW-DF2": -3.19, "RPBE": -1.84}, {"member": "bare Pt(111)", "note": "Its own record lists a doubt.", "r²SCAN+rVV10": -1.8, "rev-vdW-DF2": -1.32, "RPBE": 0.06}, {"member": "bare Rh(111)", "note": "Its own record lists a doubt.", "r²SCAN+rVV10": -2.56, "rev-vdW-DF2": -2.14, "RPBE": -0.69}, {"member": "bare Ru(0001)", "r²SCAN+rVV10": -2.92, "rev-vdW-DF2": -2.47, "RPBE": -1.01}, {"member": "bare Ta(110)", "r²SCAN+rVV10": -4.2, "rev-vdW-DF2": -3.57, "RPBE": -2.38}, {"member": "bare TiN(100)", "r²SCAN+rVV10": -2.64, "rev-vdW-DF2": -2.2, "RPBE": -1.03}, {"member": "bare W(110)", "r²SCAN+rVV10": -3.43, "rev-vdW-DF2": -3.02, "RPBE": -1.64}, {"member": "bare cubic TaN(100), distorted", "note": "Its own record lists a doubt.", "r²SCAN+rVV10": -3.7, "rev-vdW-DF2": -3.18, "RPBE": -1.83}, {"member": "bare α-Al₂O₃(0001)", "note": "Its own record says why its value may be off, so it's left out here."}], "agreement": {"margin": 0.03, "rev-vdW-DF2 against r²SCAN+rVV10": {"on_each_member's_sign": {"agree": 13, "disagree": 0}, "on_each_pair's_order": {"agree": 76, "disagree": 1, "too_close_to_tell": 1}, "mean_difference": 0.397, "mean_absolute_difference_as_percent_of_the_mean_size": 16.6, "mean_absolute_difference_in_changes_between_members_as_percent_of_their_mean_size": 13.3}, "RPBE against r²SCAN+rVV10": {"on_each_member's_sign": {"agree": 10, "disagree": 2, "too_close_to_tell": 1}, "on_each_pair's_order": {"agree": 71, "disagree": 5, "too_close_to_tell": 2}, "mean_difference": 1.64, "mean_absolute_difference_as_percent_of_the_mean_size": 66.1, "mean_absolute_difference_in_changes_between_members_as_percent_of_their_mean_size": 27.5}}}]}